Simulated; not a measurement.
{"formula": "Ir4Ge5", "space_group": "P-4c2", "property": "band gap", "method": {"name": "HSE06, without phonons or spin–orbit coupling, but for the values that name the coupling", "program": "dft", "known_error": "In our tests on nine compounds of Pd, Pt or Ir without moments, none an oxide, fluoride or chloride, HSE06 missed the measured gap by 0.3 eV on average, either way."}, "notes": ["In our tests on eight semiconductors of Ru or Ir, HSE06's gaps were 0.3 eV wider than measured on average, and r²SCAN's were the nearer in six.", "HSE06's band edges were sought on its k-mesh, at points where the ground state's bands lie at or near their edges, and where its own levels pointed to a narrower gap. So a place that symmetry doesn't fix is usually taken from those bands, and is only rough.", "The change that spin–orbit coupling makes to the gap is from HSE06 made self-consistent with it.", "Coordinates of k are in the reciprocal axes of the conventional cell."], "caution": "The crystal's structure or ground state is in some doubt; see the notes after the results.", "values": {"band_gap_eV": 0.43, "gap_type": "indirect", "valence_top_at": "near k = (0.12, 0.12, 0)", "conduction_bottom_at": "Γ", "least_direct_gap_eV": 0.49, "least_direct_gap_at": "Γ", "band_gap_with_spin_orbit_eV": 0.41, "least_direct_gap_with_spin_orbit_eV": 0.46}, "structure": {"cell": {"a": 5.643, "c": 18.365}, "sites": [["Ir", "2a", 0, 0, 0.25], ["Ir", "2c", 0, 0, 0], ["Ir", "4h", 0.5, 0.5, 0.1361], ["Ir", "4i", 0, 0.5, 0.0557], ["Ir", "4i", 0, 0.5, 0.3237], ["Ge", "4e", 0.3222, 0.3222, 0.25], ["Ge", "8j", 0.1465, 0.2252, 0.6448], ["Ge", "8j", 0.1961, 0.341, 0.4445]], "relaxed_in": "r²SCAN", "starting_structure": "a calculated one from the Materials Project"}, "ground_state": {"method": "r²SCAN", "program": "dft", "energy_above_hull_meV_per_atom": 0, "band_gap_eV": 0.22, "band_gap_with_spin_orbit_eV": 0.2, "magnetic_order": "none"}, "notes_on_the_results": {"notes": ["At their nearest, the two edges' k-points lie 0.20 Å⁻¹ apart.", "The coupling changes the ground state's gap, and its direct gaps on average, by so little that the bands are taken not to be inverted by it.", "The remaining notes are on the crystal's structure and ground state.", "Learned potentials relaxed some other structures of this formula and put them higher, and DFT didn't calculate them, so one may still be lower.", "The ground state's band edges weren't searched for again with spin–orbit coupling, so its gap with that may be too wide."]}, "run_times": {"this_property": ["HSE06 single point with band energies, 6 runs (36 atoms): from 47 s (9 k-points, bands at 2 k-points) to 1.9 min (16 k-points, bands at 5 k-points) on 32 vCPUs (AMD EPYC), summing to 7.8 min.", "HSE06+SOC single point with band energies, 3 runs (36 atoms, 16 k-points): from 90 min (bands at 2 k-points) to 6.3 h (bands at 11 k-points) on 8 vCPUs (Intel Xeon), summing to 10 h.", "Together these used 87 vCPU-hours."]}}